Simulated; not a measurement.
{"formula": "AgZnGaTe3", "space_group": "Cm", "property": "point defect", "of": {"defect": "Zn on Ga's site"}, "method": {"name": "DD-RSH-CAM supercell at one k-point, with the atoms held where r²SCAN+rVV10 left them after a search in PBEsol, and corrected for its size", "program": "VASP 6.6.1, with our DFT code for the band gap and the permittivities, and pydefect 0.10.1 for the correction", "known_error": "This sort of defect wasn't checked systematically, but donors' levels deeper than 0.1 eV were 0.4 eV from measured ones on average, and anion vacancies' 0.2 eV."}, "notes": ["Those differ slightly, which adds to the error of any difference between the runs, and can by itself fail a check.", "Charges from +1 to −1 were calculated, in a supercell of 48 atoms whose images lie 10.7 Å apart. There, at one mean-value k-point, away from Γ, VASP relaxed seven defect structures with PBEsol, and then, with r²SCAN+rVV10, the best at each charge that the defect held. A relaxation stops, often at its first step in the second functional, once it is predicted to gain under 4 meV more in the first or 8 meV in the second, and that gain is counted. One that runs out of steps may have up to 50 meV left. The size correction (after Kumagai and Oba) uses a static permittivity of 10.5 to 11.2 by axis, from our DFT code's perturbation theory with r²SCAN. That functional gives this crystal a direct gap of only 0.53 eV, so the permittivity is a rough one, from a coarse k-mesh that avoids the points of high symmetry.", "The remaining notes are on the crystal's structure and ground state.", "r²SCAN+rVV10 puts Cu's and Ag's filled d levels too high, so such a compound's gap is typically 0.6 to 1.1 eV too narrow, and can close.", "With spin–orbit coupling a gap in r²SCAN+rVV10 is usually too narrow, so it needn't be nearer the real one than the gap without."], "caution": "Some of these results are doubtful; see the notes after them.", "values": {"stable_charges": null, "transition_levels": null}, "structure": {"cell": {"a": 14.475, "b": 4.325, "c": 6.264, "beta": 115.54}, "sites": [["Ag", "2a", 0, 0, 0], ["Zn", "2a", 0.3327, 0, 0.3272], ["Ga", "2a", 0.6645, 0, 0.6748], ["Te", "2a", 0.1719, 0, 0.4286], ["Te", "2a", 0.4971, 0, 0.7254], ["Te", "2a", 0.8269, 0, 0.0819]], "relaxed_in": "r²SCAN+rVV10", "starting_structure": "a calculated one, made by putting other elements into a structure from the Materials Project or the Crystallography Open Database and relaxing it with the learned potential PET-OMat"}, "ground_state": {"method": "r²SCAN+rVV10", "program": "our DFT code", "energy_above_hull_meV_per_atom": 17, "magnetic_order": "none"}, "notes_on_the_results": {"notes": ["VASP then ran DD-RSH-CAM on three of the defect's structures and on the perfect cell, with the atoms held. Those are the states that were stable in r²SCAN or might become so, and the hybrid hasn't tested any other charge. The valence-band top is the perfect cell's highest level, moved by r²SCAN's step from its k-point to the true top, and the gap of 1.2 eV is DD-RSH-CAM's by our DFT code. These values leave out spin–orbit coupling, which narrows the ground state's gap by 0.11 eV. DD-RSH-CAM's share of exact exchange falls from 100% at short range to 11% at long range, which is the inverse of the crystal's electronic permittivity, and is half way between at 0.4 Å.", "Its levels in DD-RSH-CAM aren't settled, since not every run finished soundly.", "Counting from the valence-band top, the study from r²SCAN+rVV10's energies, in HSE06's gap of 1.0 eV, has (0/−1) shallow, about 0.033 eV from the valence-band top by a hydrogen-like model.", "These further numbers aren't settled. By DD-RSH-CAM's own states, at 0 and −1, (0/−1) lies 0.01 eV above the valence-band top."]}, "run_times": {"this_property": ["Our DFT code, r²SCAN DFPT permittivity and Born charges with their ground state (6 atoms, 192 k-points, further k-points of its own for the field's response): 87 s on 16 vCPUs (Intel Xeon).", "Our DFT code, RPA@r²SCAN dielectric matrix at one q-point with its ground state (6 atoms, 4 k-points, 738 empty bands, 150 eV screening cutoff): 9 s on 16 vCPUs (AMD EPYC).", "Our DFT code, DD-RSH-CAM single point (6 atoms, 100 k-points): 1.8 min on 16 vCPUs (AMD EPYC).", "Our DFT code, DD-RSH-CAM's screened stand-in single point with band energies (6 atoms, 100 k-points, bands at 3 k-points): 2.4 min on 16 vCPUs (AMD EPYC).", "Our DFT code, r²SCAN single point, 2 runs (6 atoms): 7 s (48 k-points) and 25 s (192 k-points) on 4 vCPUs (Intel Xeon).", "Our DFT code, r²SCAN single point with band energies, 3 runs (6 atoms, 135 k-points): from 12 s (bands at 4 k-points) to 43 s (bands at 204 k-points) on 4 vCPUs (Intel Xeon 6975P-C), summing to 71 s.", "Our DFT code, HSE06 single point with band energies (6 atoms, 100 k-points, bands at 3 k-points): 87 s on 16 vCPUs (AMD EPYC).", "Our DFT code, HSE06 single point (6 atoms, 100 k-points): 37 s on 16 vCPUs (AMD EPYC 9R45).", "Our DFT code, r²SCAN DFPT permittivity and Born charges with their ground state (6 atoms, 48 k-points): 2.8 min on 4 vCPUs (AMD EPYC 9R45).", "Our DFT code, r²SCAN DFPT Γ-point phonons with their ground state (6 atoms, 48 k-points): 9.1 min on 4 vCPUs (AMD EPYC 9R45).", "pydefect, finite-size charge corrections, 10 runs: 2 s each on 4 vCPUs, summing to 20 s.", "Its runs, timed or not, include those on the perfect crystal, and the semilocal search for the defect's structures."]}}